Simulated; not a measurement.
{"formula": "NaFeF3", "space_group": "Cmcm", "property": "refractive index and optical absorption", "method": {"name": "r²SCAN+U by independent particles, moved to HSE06's gap, without excitons, local fields, phonons or spin–orbit coupling", "program": "dft", "known_error": "We have no test on magnets, and in our tests on 54 other crystals with direct gaps over 1.2 eV, it missed the refractive index measured below the gap by 3% on average."}, "notes": ["In a magnet one shift for all transitions is crude, and those within an ion's own shell, which colour many such crystals, are missing.", "The onsets share the error of HSE06's gap. In our tests on 44 magnetic insulators of 3d metals, HSE06 missed the measured gap, mostly an edge of absorption, by 0.7 eV on average, and was usually too wide.", "Coordinates of k are in the reciprocal axes of the conventional cell.", "The remaining notes are on the crystal's structure and ground state.", "The measured crystal that matches it was made under high pressure, and may be only metastable at normal pressure.", "In our tests on five chlorides and bromides, the gap in r²SCAN with a U was up to 1.5 eV too narrow. We have tested no fluoride, whose gap may be several eV too narrow.", "r²SCAN+U can choose the wrong magnetic order, or give one to a crystal that really has none."], "caution": "Some of these results are doubtful; see the notes after them.", "structure": {"cell": {"a": 3.123, "b": 10.176, "c": 7.372}, "sites": [["Na", "4c", 0, 0.25, 0.25], ["Fe", "4a", 0, 0, 0], ["F", "4c", 0, 0.9159, 0.25], ["F", "8f", 0, 0.3684, 0.5588]], "relaxed_in": "r²SCAN+U (U = 2.5 eV on Fe)", "starting_structure": "a measured one from the Crystallography Open Database"}, "values": {"refractive_index_at_long_wavelengths": 1.48, "electronic_permittivity": 2.2, "refractive_index_at_589_nm": 1.49, "refractive_index_at_589_nm_by_polarisation": {"along a": 1.5, "along b": 1.49, "along c": 1.49}, "birefringence_at_long_wavelengths": 0.009, "birefringence_at_589_nm": 0.01, "abbe_number": 64, "onset_of_direct_absorption_at_1_per_μm_eV": 4.27, "onset_above_band_gap_eV": 0.5, "onset_of_direct_absorption_at_10_per_μm_eV": 7.93, "direct_absorption_at_589_nm_per_μm": 0, "efficiency_of_an_ideal_solar_cell_0.5_μm_thick_by_direct_absorption_percent": 0.0}, "ground_state": {"method": "r²SCAN+U", "program": "dft", "energy_above_hull_meV_per_atom": 5, "magnetic_order": "antiferromagnetic"}, "notes_on_the_results": {"notes": ["Every transition is moved up by 0.69 eV, which makes the least direct gap 4.08 eV, as in HSE06. The band gap in HSE06 is 3.77 eV, and without phonons nothing is absorbed between the two.", "The transition across r²SCAN+U's least direct gap, at the zone-boundary point k = (0.5, 0.5, 0.5), is forbidden or nearly so: its Kane energy 2|p|²/m is under 0.01 eV. No transition at that point up to 3.0 eV higher has a mean Kane energy of 1 eV.", "Some polarisation reaches 1 per μm at 4.23 eV, but from 5.28 to 5.93 eV none does, and only at 6.23 eV do they all. By axis, it is first reached at 4.23 eV along a, 6.20 eV along b and 6.11 eV along c. In between, the strongest absorption falls back to 0.11 per μm, at 4.74 eV.", "Up to 11 eV, the mean ε₂, smoothed, has peaks of 0.14 at 5.2 eV, 0.31 at 6.3 eV, 1.6 at 9.4 eV and 1.8 at 10.5 eV.", "A weaker band lies below the main absorption, and the onset at 1 per μm may be either's."]}, "run_times": {"this_property": ["HSE06 single point with band energies (10 atoms, 48 k-points, bands at 1 k-point, spin-polarised): 30 s on 16 vCPUs (AMD EPYC).", "r²SCAN+U single point with independent-particle optics, 2 runs (10 atoms, 400 k-points, spin-polarised): 28 s (1 k-point for the optics, 26 empty bands) and 2.4 min (38 empty bands) on 16 vCPUs (AMD EPYC).", "Together these used 53 vCPU-minutes."]}}